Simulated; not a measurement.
{"formula": "HfTi4Ni", "space_group": "P4/mmm", "property": "optical response and colour of a metal", "method": {"name": "r²SCAN", "program": "dft", "known_error": "In our tests on 21 metals, its reflectance near 633 nm missed the measured one by 4 percentage points in the median, but by 19 to 28 in copper, TiN and AuAl₂, and in an earlier test by 38 in VN."}, "notes": ["The spectrum is that of independent particles, without local fields or spin–orbit coupling. The free electrons' damping isn't calculated, but taken as 0.1 eV. The transitions between bands are smeared by 0.1 eV, and their lifetimes, which would smooth peaks and dips, are left out.", "A reflectance is a flat surface's at normal incidence, and the colour is that of its mirror reflection in daylight. They and ε are means over polarisations. The film is free-standing and has that mean ε, and the sunlight is AM1.5G. The sphere is far smaller than the wavelength, and a value for a range is a mean over photon energy. The dip is the lowest clear local minimum from 390 to 750 nm, and its place is only rough.", "The lowest plasmon is taken as the first energy at which ε₁ rises through zero with an ε₂ under 2, or under 5 if that zero is sharp. The strongest peak of energy loss can lie far higher. Over 8 eV ε₁ often grazes zero, so the plasmon can be many eV wide, and another zero could have counted. Its energy hasn't been tested against measurement."], "structure": {"cell": {"a": 2.982, "c": 11.273}, "sites": [["Hf", "1a", 0, 0, 0], ["Ti", "2g", 0, 0, 0.3646], ["Ti", "2h", 0.5, 0.5, 0.1982], ["Ni", "1d", 0.5, 0.5, 0.5]], "relaxed_in": "r²SCAN", "starting_structure": "a calculated one from the Alexandria database"}, "values": {"unscreened_plasma_energy_of_free_electrons_eV": 3.72, "least_unscreened_plasma_energy_over_polarisations_eV": 3.19, "polarisation_of_plasmon_and_onset": "across c", "lowest_plasmon_eV": 9.38, "interband_onset_eV": null, "reflectance_percent": {"450 nm": 45, "550 nm": 54, "633 nm": 61, "650 nm": 62}, "permittivity_at_633_nm": {"ε1": -7.3, "ε2": 18}, "dip_in_reflectance": {"wavelength_nm": 450, "reflectance_percent": 45}, "interband_ε2": {"0.5 eV": 84, "0.75 eV": 63, "1 eV": 51, "1.25 eV": 41, "1.5 eV": 32, "2 eV": 17, "3 eV": 15, "5 eV": 8.4}, "plasmonic_quality_−ε1/ε2_at_633_nm": 0.41, "colour_CIELAB": {"L*": 79, "a*": 3, "b*": 9, "C*": 9}, "sunlight_absorbed_by_an_opaque_piece_percent": 38, "daylight_through_a_10_nm_film_percent": 28, "width_of_hyperbolic_range_eV": 0.0, "absorption_of_a_small_sphere_in_water_um2_per_um3": {"400 to 700 nm": 16, "700 to 1350 nm": 4.0}, "mean_interband_ε2_from_800_to_2500_nm": 51}, "ground_state": {"method": "r²SCAN", "program": "dft", "energy_above_hull_meV_per_atom": 83, "magnetic_order": "none"}, "notes_on_the_results": {"notes": ["The free electrons' plasma energy is 3.72 eV (4.0 across c and 3.2 along c). The plasmon is given for light polarised across c, where the crystal conducts best. That polarisation's ε₁ first rises through zero at 2.56 eV, but with an ε₂ of 13 that is too damped to count as a plasmon. The lowest zero that is sharp, or has little loss, is the plasmon at 9.38 eV.", "Up to 8 eV, the mean ε₂ of the transitions between bands has a local peak of 18 at 3.6 eV. For light polarised across c, the ε₂ of the transitions between bands is already over 1 at 0.3 eV, the lowest energy that is looked at, so no onset is given. A clear window, in which it stays under 1 just above the plasmon, is looked for only where the plasmon lies under 5 eV.", "At 633 nm, by axis, ε is −10 + 19i across c and −2.1 + 16i along c. Depending on the polarisation, it reflects 65% across c and 53% along c, a contrast of 12 points.", "The absorption of a small sphere of it in water has no strong, clear peak between 0.5 and 5 eV, but rises to 59 μm² per μm³ by 5 eV. The sphere's plasmon needs ε₁ near −3.5 and a small ε₂.", "From 3.21 eV to 3.50 eV, ε₁ is negative for one polarisation and positive for another, and that is the widest of several such stretches. But to count as hyperbolic it has to be larger in size than ε₂ in both, and no such range is 0.05 eV wide. Within that stretch it comes nearest at 3.32 eV, where ε is 1.8 + 16i across c and −1.3 + 16i along c."]}, "run_times": {"this_property": ["r²SCAN single point with independent-particle optics (6 atoms, 600 k-points, 300-point k-mesh for the optics, 110 bands, k·p interpolation between the k-points): 88 s on 4 vCPUs (Intel Xeon)."]}}